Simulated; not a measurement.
{"material": "amorphous Zn₀.₉Si₀.₁O₁.₁ on 4H-SiC", "family": "amorphous insulators on GaN and silicon carbide", "design": {"channel": "4H-SiC", "host": "Zn", "guest": "Si", "share": 0.1, "nitrogen": 0}, "what": "band alignment of amorphous Zn₀.₉Si₀.₁O₁.₁ on 4H-SiC(0001)", "method": "The line-up is the mean of 10 stacks in r²SCAN, and the insulator's edges are the median of 6 vibrating cells in dielectric-dependent PBE0. All were quenched with the learned potential PET-MAD. The channel's edges are HSE06's, with spin–orbit coupling. The code is our DFT code, but for the channel's lattice and spin–orbit shift and the permittivity, which are VASP's. The interfaces are abrupt, with no interlayer. A stack has a gap if r²SCAN gives it over 0.3 eV at its one k-point. The others are averaged in, and the barriers are unsound if they are the majority. The optical permittivity is from r²SCAN in VASP.", "check_against_measurements": {"summary": "Barriers for holes were compared with 18 photoemission values from three groups, mostly of simple oxides on GaN. A change of insulator within one group's values was 0.63 eV off, against 1.03 eV for predicting no change, but among the metal oxides alone it was hardly better than predicting no change. Barriers for electrons failed the same check (1.6 eV off, no better than no change), and oxynitrides, the interface's own dipole and the other properties are unchecked.", "properties": {"barrier for holes": {"bar": "missed, with an error in a change of 0.63 eV, where 0.5 was allowed and predicting no change gives 1.03", "least_change_taken_as_resolved": "0.65 eV"}}, "failed": {"barrier for electrons": "an error in a change of 1.63 eV, against a bar of 0.50 and 1.60 for predicting no change"}}, "known_limit": "Against 12 measured cases on GaN and SiC, ten of this method's conduction edges were within about 0.8 eV, as often high as low. MgO's was about 3 eV too low, and that of an oxide of Al and Ti 1.5 eV too high. So a change in the barrier for electrons between insulators was no better than predicting none.", "caveats": ["By our own rule, a cell is partly crystallised if its cations' strongest Bragg peak is over half a perfect crystal's. Glassy ones have 0.15 to 0.4 of it, and some lie between.", "The hybrid's gaps of these glasses can miss those of real films by about 2 eV either way. Silica's is 9.9 eV against a measured 8.9 (Afanas'ev and Stesmans, 2000), and MgO's barriers on GaN are 2.3 eV for holes and 0.1 for electrons, against a measured 1.2 and 2.8 (Supardan and colleagues, 2019)."], "percent_of_stacks_with_a_gap": 100.0, "channel_gap_ev": 3.137, "values": {"electron_barrier_ev": -1.392, "hole_barrier_ev": 2.002, "insulator_gap_ev": 3.747, "density_g_cm3": 4.844, "optical_permittivity": 3.668}, "standard_errors_of_sampling": {"electron_barrier_ev": 0.099, "hole_barrier_ev": 0.109, "insulator_gap_ev": 0.069, "density_g_cm3": 0.06, "optical_permittivity": 0.055}, "partly_crystallised_but_counted_with_the_rest": {"stacks": "0 of 10", "cells_of_the_glass": "0 of 6"}, "definitions": "The barrier for holes is the channel's valence edge less the insulator's, and that for electrons is the insulator's conduction edge less the channel's. By our own rule, the glass's valence edge passes over one filled level for every 20 anions, which in oxides usually puts it 0.2 to 0.7 eV under the highest, and with nitrogen can put it further. Its conduction edge passes over up to as many empty levels that are spread over fewer than ten atoms.", "run_times": ["r²SCAN and HSE06 on the channel's crystal in our DFT code (8 atoms): 8 s on 16 vCPUs (Intel Xeon).", "melt, quench and vibrations of the glass with PET-MAD, 6 runs (137 atoms): 2,350 to 3,089 s each on 4 vCPUs (AMD EPYC).", "r²SCAN relaxation of the glass in our DFT code, 6 runs (137 atoms): 147 to 1,502 s each on 16 vCPUs (AMD EPYC, Intel Xeon).", "levels of the glass in our DFT code, once with HSE06 and twice with dielectric-dependent PBE0, 6 runs (137 atoms): 474 to 1,198 s each on 16 vCPUs (AMD EPYC, Intel Xeon).", "melt and quench of the insulator on the channel with PET-MAD, 10 runs (308 atoms): 936 to 1,914 s each on 16 vCPUs (AMD EPYC, Intel Xeon).", "r²SCAN relaxation of the stack in our DFT code, 10 runs (404 atoms): 224 to 579 s each on 16 vCPUs (AMD EPYC, Intel Xeon)."]}